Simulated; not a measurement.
{"material": "amorphous SiO₂/largely crystalline HfO₂ with an oxide layer of 75% Ta and 25% Ga", "family": "dipole layers between amorphous silica and largely crystalline hafnia", "design": {"dopant": "Ga", "codopant": "Ta", "share": 75}, "added_cations_1e14_per_cm2": {"Ga": 1.81, "Ta": 5.44}, "method": "Learned potentials made this structure. NEP89 quenched the two films, and PET-MAD relaxed them, and then, with every mass set to 25 u, melted the middle of the stack at 5000 K, held it at 3200 K for 4.5 ps, cooled it to 1400 K in 9 ps and then to 100 K, and relaxed it. r²SCAN at 500 eV (PAW, Γ point, dipole correction) then relaxed it for up to 12 steps, towards 0.12 eV/Å. Atoms tagged 0 stayed where the potentials put them, and those tagged 2 moved as one body. The undoped stacks' and crystalline oxides' values were calculated beforehand in the DFT code, with the same PAW files. A threshold shift is the vacuum step of a blank, which is the same stack with a layer of HfO₂, less this stack's.", "check_against_measurements": "This method missed its check: for six elements, differences between mean shifts were 0.32 V off, where 0.25 was allowed and predicting no change gives 0.44. That supports a large change's direction, and not its size. The other quantities are unchecked. No measured shift was compared for Ga.", "limits": "There is no silicon channel, gate metal or fixed charge, and the layer was put at the interface by hand. The potentials have no explicit long-range electrostatics. PET-MAD's energies favour large dipoles more than r²SCAN's do, so it probably exaggerates differences between layers. The slab's free faces can set its gap. The melt's height is fixed by an assumed volume for each oxide, which the added thickness mostly repeats.", "note": "This is one small glass. Its step scatters from glass to glass by 0.6 to 1.2 V, depending on the layer, so only the mean of many is a prediction. A state's shares are as the DFT code divides it among the atoms, and another division would give other shares.", "zero_of_the_shifts": "The blank only adds HfO₂ to HfO₂, which should shift nothing, yet its vacuum step lies 0.26 ± 0.05 V from that of the stack with no layer, for an unknown cause. So the zero of these shifts is unsure by about that much, and those from the blank were mostly more negative than the measured ones. This layer's mean shift is negative from the blank and positive from the stack with no layer, so the calculation doesn't show which way it moves a threshold.", "threshold_shift_of_all_cells_V": {"mean": -0.124, "standard_error": 0.075, "cells": 127, "mean_from_the_stack_with_no_layer": 0.145}, "r2SCAN": {"vacuum_step_hafnia_less_silica_eV": -3.055, "slab_gap_eV": 3.814, "highest_filled_state_shares": {"Si": 0.04, "O": 0.96, "Hf": 0.0, "Ta": 0.0, "Ga": 0.0}, "lowest_empty_state_shares": {"Si": 0.0, "O": 0.4, "Hf": 0.59, "Ta": 0.01, "Ga": 0.0}, "threshold_shift_V": 1.122, "largest_force_left_eV_per_angstrom": 0.054, "dopants": {"Ga": {"effective_coordination_number": 3.88, "oxygen_bond_angstrom": 1.839, "share_of_its_oxygens_on_Si": 0.5, "share_of_its_oxygens_on_Hf": 0.0}, "Ta": {"effective_coordination_number": 4.82, "oxygen_bond_angstrom": 1.92, "share_of_its_oxygens_on_Si": 0.4, "share_of_its_oxygens_on_Hf": 0.32}}, "Si_O_Si_bridges": 40, "oxygens_on_one_Si": 16, "O_O_bonds": 0}, "structure_from_the_learned_potentials": {"cell_angstrom": [10.5, 10.5, 30.0], "elements": "Si O O O O Si Si O O O Si O Si O O Si Si O Si Si O O O O O O O Si O O Si O O O O O O O Si O Si Si O O Si O Si O O O O Si O O O O Si O O O Si O O Si O O Si O O Si Si Si O Hf Hf O O O O O O O O Hf O Hf O O O O O Hf O Hf O Hf O O O O O Hf Hf O O Hf Hf O O O O O Hf Hf O O O O Hf Hf O O O O Hf Hf O O O O Hf Hf O O Hf Hf O Hf Hf O O O Hf O Ta O O O O O Ta O O Ta O Ga O O O O O O O Ta O O O Ta Ta Ga", "tags": "00000101101101110010101010110010110000110110010101101101111000011010010022122212111111222121212112212111221211122211112212211211122222211221221111111111111111111111111111", "positions_angstrom": [[2.89, 8.423, 5.988], [7.888, 6.806, 6.336], [8.286, 2.009, 7.315], [9.665, 8.575, 5.84], [4.387, 8.602, 5.413], [9.388, 1.546, 12.624], [6.776, 9.222, 8.87], [4.056, 3.362, 9.968], [0.982, 5.402, 12.955], [8.072, 8.752, 8.006], [4.405, 0.57, 16.375], [9.819, 7.284, 10.305], [1.938, 3.24, 7.055], [7.131, 0.028, 9.741], [9.811, 5.199, 16.131], [9.0, 5.894, 10.104], [1.843, 8.073, 8.529], [3.144, 2.26, 6.576], [9.97, 8.626, 11.187], [1.388, 6.0, 6.53], [5.884, 1.996, 10.792], [4.971, 0.527, 5.823], [3.009, 7.171, 12.42], [1.742, 9.541, 5.631], [9.954, 4.79, 10.851], [8.966, 5.626, 8.524], [7.452, 5.891, 10.634], [3.759, 4.691, 17.373], [0.643, 9.047, 7.988], [0.4, 2.81, 6.751], [0.545, 0.808, 10.195], [2.182, 4.626, 6.292], [4.627, 6.35, 10.496], [3.479, 8.62, 19.002], [7.006, 9.18, 5.578], [5.868, 2.868, 6.267], [1.496, 6.551, 8.061], [10.315, 5.756, 6.232], [3.11, 6.836, 10.847], [6.33, 8.126, 9.938], [8.16, 8.385, 6.411], [6.886, 0.798, 11.156], [8.225, 1.619, 11.535], [10.125, 0.452, 6.36], [8.85, 5.644, 6.901], [2.119, 1.251, 9.998], [0.329, 9.528, 6.45], [2.479, 8.11, 10.01], [4.987, 1.571, 8.327], [0.185, 1.331, 11.704], [1.994, 5.712, 10.545], [9.874, 1.693, 7.332], [7.175, 2.43, 15.051], [6.391, 10.442, 12.431], [2.157, 7.042, 5.553], [6.121, 7.164, 12.494], [6.147, 6.861, 10.91], [1.715, 3.384, 11.306], [0.061, 9.782, 10.256], [5.635, 9.435, 7.743], [4.702, 1.822, 6.734], [6.578, 3.609, 8.629], [3.113, 8.473, 7.605], [0.985, 4.815, 11.435], [2.293, 4.415, 16.779], [1.97, 3.516, 8.64], [2.519, 2.853, 10.003], [10.328, 1.296, 8.817], [8.047, 4.34, 6.437], [5.429, 2.692, 9.428], [7.188, 3.207, 7.159], [5.518, 9.542, 6.129], [3.496, 2.144, 22.76], [10.495, 0.673, 24.153], [0.394, 3.768, 16.921], [6.991, 2.143, 22.764], [5.24, 4.63, 24.529], [5.246, 7.072, 24.58], [9.018, 0.841, 20.223], [5.247, 9.88, 24.526], [6.965, 1.18, 18.917], [7.265, 5.787, 14.843], [8.773, 6.052, 20.732], [3.424, 10.03, 20.461], [2.227, 8.032, 14.816], [1.545, 7.622, 19.03], [10.492, 4.671, 22.572], [10.49, 7.394, 22.767], [0.001, 9.922, 22.568], [8.652, 8.82, 20.9], [1.748, 9.877, 24.524], [5.353, 7.564, 19.035], [3.493, 4.672, 22.574], [3.427, 4.739, 20.558], [10.493, 2.146, 22.766], [8.559, 2.494, 19.073], [1.728, 8.725, 20.954], [3.494, 7.392, 22.77], [8.741, 4.631, 24.528], [10.409, 6.312, 18.88], [6.998, 7.39, 22.761], [5.288, 2.291, 19.195], [8.79, 7.511, 19.256], [7.462, 8.56, 14.871], [1.748, 1.819, 24.576], [3.496, 0.673, 24.151], [6.949, 5.04, 20.48], [8.74, 7.075, 24.587], [10.457, 8.921, 18.979], [10.465, 3.528, 18.877], [8.738, 3.554, 20.856], [3.5, 9.917, 22.569], [6.994, 5.924, 24.156], [8.742, 3.261, 23.055], [1.731, 3.63, 20.99], [3.522, 9.76, 16.169], [1.958, 7.382, 17.155], [8.591, 0.097, 16.405], [6.993, 0.675, 24.155], [8.743, 8.51, 23.052], [1.84, 0.658, 20.115], [1.741, 4.627, 24.528], [8.748, 9.884, 24.52], [5.197, 3.478, 20.953], [0.054, 4.867, 20.427], [1.743, 8.508, 23.052], [5.504, 8.2, 17.02], [5.435, 8.761, 20.793], [1.948, 6.044, 20.242], [5.241, 1.824, 24.582], [5.243, 3.263, 23.054], [5.247, 8.509, 23.053], [1.737, 7.069, 24.582], [6.994, 9.92, 22.571], [10.489, 5.923, 24.158], [7.034, 10.218, 20.407], [4.212, 1.293, 17.802], [1.744, 3.261, 23.052], [3.491, 5.922, 24.16], [9.993, 7.259, 14.282], [8.742, 1.823, 24.582], [6.995, 4.668, 22.573], [0.148, 10.206, 20.505], [7.054, 6.447, 18.968], [7.202, 9.28, 16.636], [3.842, 3.83, 18.772], [8.992, 0.362, 13.772], [8.535, 7.699, 17.062], [5.979, 0.16, 16.259], [4.248, 1.678, 15.144], [8.785, 6.604, 15.489], [0.373, 2.098, 15.863], [8.827, 2.772, 17.075], [1.349, 7.249, 13.432], [5.004, 4.062, 16.504], [7.696, 9.497, 13.286], [4.107, 6.232, 17.777], [9.485, 2.704, 13.74], [6.877, 3.681, 18.993], [8.564, 8.836, 11.875], [5.069, 0.763, 20.502], [7.147, 9.029, 18.751], [4.403, 6.675, 15.051], [5.478, 3.103, 14.967], [5.238, 4.297, 13.611], [5.052, 6.037, 20.432], [0.656, 8.521, 12.297], [3.569, 7.823, 16.252], [9.052, 1.726, 15.429], [5.691, 6.122, 13.891]]}, "structure_after_r2SCAN": {"cell_angstrom": [10.5, 10.5, 30.0], "elements": "Si O O O O Si Si O O O Si O Si O O Si Si O Si Si O O O O O O O Si O O Si O O O O O O O Si O Si Si O O Si O Si O O O O Si O O O O Si O O O Si O O Si O O Si O O Si Si Si O Hf Hf O O O O O O O O Hf O Hf O O O O O Hf O Hf O Hf O O O O O Hf Hf O O Hf Hf O O O O O Hf Hf O O O O Hf Hf O O O O Hf Hf O O O O Hf Hf O O Hf Hf O Hf Hf O O O Hf O Ta O O O O O Ta O O Ta O Ga O O O O O O O Ta O O O Ta Ta Ga", "tags": "00000101101101110010101010110010110000110110010101101101111000011010010022122212111111222121212112212111221211122211112212211211122222211221221111111111111111111111111111", "positions_angstrom": [[2.89, 8.423, 5.988], [7.888, 6.806, 6.336], [8.286, 2.009, 7.315], [9.665, 8.575, 5.84], [4.387, 8.602, 5.413], [9.422, 1.605, 12.607], [6.776, 9.222, 8.87], [4.071, 3.381, 9.966], [1.067, 5.458, 12.969], [8.072, 8.752, 8.006], [4.611, 0.733, 16.378], [9.855, 7.311, 10.3], [1.938, 3.24, 7.055], [7.146, 0.021, 9.762], [9.92, 5.306, 16.235], [9.049, 5.912, 10.099], [1.843, 8.073, 8.529], [3.144, 2.26, 6.576], [10.042, 8.636, 11.196], [1.388, 6.0, 6.53], [5.885, 1.997, 10.79], [4.971, 0.527, 5.823], [3.109, 7.204, 12.419], [1.742, 9.541, 5.631], [10.017, 4.829, 10.866], [8.966, 5.626, 8.524], [7.52, 5.911, 10.68], [3.91, 4.861, 17.436], [0.643, 9.047, 7.988], [0.4, 2.81, 6.751], [0.579, 0.822, 10.174], [2.182, 4.626, 6.292], [4.699, 6.345, 10.533], [3.661, 8.805, 19.097], [7.006, 9.18, 5.578], [5.868, 2.868, 6.267], [1.496, 6.551, 8.061], [10.315, 5.756, 6.232], [3.181, 6.853, 10.838], [6.362, 8.125, 9.943], [8.16, 8.385, 6.411], [6.904, 0.817, 11.16], [8.223, 1.672, 11.561], [10.125, 0.452, 6.36], [8.85, 5.644, 6.901], [2.15, 1.268, 9.992], [0.329, 9.528, 6.45], [2.519, 8.104, 10.003], [4.987, 1.571, 8.327], [0.195, 1.357, 11.675], [2.07, 5.722, 10.564], [9.874, 1.693, 7.332], [7.372, 2.635, 15.199], [6.451, 10.477, 12.467], [2.157, 7.042, 5.553], [6.214, 7.264, 12.501], [6.212, 6.878, 10.927], [1.747, 3.402, 11.32], [0.157, 9.783, 10.275], [5.635, 9.435, 7.743], [4.702, 1.822, 6.734], [6.578, 3.609, 8.629], [3.113, 8.473, 7.605], [1.045, 4.845, 11.45], [2.434, 4.578, 16.863], [1.97, 3.516, 8.64], [2.536, 2.871, 10.001], [10.328, 1.296, 8.817], [8.047, 4.34, 6.437], [5.433, 2.693, 9.42], [7.188, 3.207, 7.159], [5.518, 9.542, 6.129], [3.685, 2.347, 22.835], [10.684, 0.877, 24.228], [0.538, 3.881, 16.968], [7.18, 2.346, 22.839], [5.429, 4.834, 24.604], [5.435, 7.275, 24.655], [9.212, 1.021, 20.298], [5.436, 10.084, 24.601], [7.153, 1.359, 19.008], [7.405, 5.874, 14.883], [8.954, 6.233, 20.801], [3.604, 10.213, 20.534], [2.391, 8.113, 14.824], [1.73, 7.807, 19.09], [10.681, 4.875, 22.648], [10.679, 7.598, 22.842], [0.19, 10.126, 22.643], [8.84, 9.006, 20.974], [1.937, 10.081, 24.599], [5.518, 7.742, 19.089], [3.682, 4.875, 22.649], [3.62, 4.921, 20.626], [10.682, 2.349, 22.841], [8.752, 2.67, 19.15], [1.906, 8.907, 21.033], [3.683, 7.596, 22.845], [8.93, 4.834, 24.603], [10.599, 6.503, 18.967], [7.187, 7.594, 22.836], [5.478, 2.466, 19.239], [8.972, 7.685, 19.322], [7.598, 8.639, 14.926], [1.937, 2.022, 24.651], [3.685, 0.876, 24.226], [7.131, 5.215, 20.542], [8.928, 7.279, 24.662], [10.643, 9.101, 19.045], [10.638, 3.725, 18.952], [8.918, 3.739, 20.941], [3.689, 10.121, 22.644], [7.183, 6.128, 24.232], [8.931, 3.464, 23.13], [1.918, 3.82, 21.07], [3.695, 9.936, 16.176], [2.129, 7.605, 17.216], [8.771, 0.203, 16.414], [7.182, 0.879, 24.23], [8.932, 8.714, 23.127], [2.017, 0.83, 20.177], [1.93, 4.831, 24.603], [8.936, 10.087, 24.595], [5.394, 3.66, 21.021], [0.248, 5.052, 20.49], [1.932, 8.712, 23.127], [5.655, 8.373, 17.093], [5.625, 8.951, 20.866], [2.149, 6.223, 20.299], [5.43, 2.027, 24.658], [5.432, 3.466, 23.13], [5.436, 8.712, 23.128], [1.926, 7.273, 24.657], [7.183, 10.124, 22.646], [10.678, 6.127, 24.233], [7.22, 10.389, 20.462], [4.453, 1.465, 17.812], [1.933, 3.464, 23.128], [3.68, 6.126, 24.235], [10.15, 7.333, 14.378], [8.93, 2.027, 24.657], [7.184, 4.872, 22.648], [0.33, 10.377, 20.568], [7.225, 6.634, 19.061], [7.388, 9.412, 16.677], [4.024, 4.004, 18.839], [9.05, 0.458, 13.8], [8.692, 7.817, 17.128], [6.173, 0.288, 16.256], [4.457, 1.849, 15.161], [8.909, 6.714, 15.549], [0.531, 2.274, 15.82], [9.07, 2.819, 17.168], [1.486, 7.289, 13.45], [5.144, 4.239, 16.553], [7.776, 9.562, 13.311], [4.254, 6.403, 17.842], [9.572, 2.782, 13.706], [7.075, 3.863, 19.046], [8.665, 8.887, 11.925], [5.229, 0.952, 20.549], [7.334, 9.211, 18.804], [4.595, 6.818, 15.118], [5.664, 3.291, 15.022], [5.372, 4.434, 13.638], [5.225, 6.219, 20.499], [0.735, 8.498, 12.302], [3.721, 7.999, 16.26], [9.208, 1.849, 15.42], [5.841, 6.249, 13.922]]}, "run_times": ["melt and quench of 2 cells with the learned potential PET-MAD, 64 runs (170 atoms): 2,412 to 5,219 s each on 4 vCPUs (AMD EPYC, Intel Xeon).", "r²SCAN relaxation, 128 runs (170 atoms): 120 to 754 s each on 16 vCPUs (AMD EPYC, Intel Xeon).", "HSE06 single point, 4 runs (170 atoms): 473 to 785 s each on 16 vCPUs (AMD EPYC, Intel Xeon)."]}